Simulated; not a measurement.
{"formula": "Nb2FePt", "space_group": "P4/mmm", "property": "plasma frequency and Fermi velocity", "method": {"name": "r²SCAN", "program": "The DFT code and BoltzTraP2 26.3.1", "known_error": "In our tests on 28 metals, its plasma frequencies missed the measured ones by 13% in the median and were mostly too high, most of all in the magnets Fe and FeSn, at 1.7 and 2.6 times the measured."}, "notes": ["BoltzTraP2 interpolated the bands from 288 irreducible k-points. The sums over the Fermi surface are at 300 K, without spin–orbit coupling. The plasma frequency is Drude's, unscreened. All electrons are taken to have one mean free path λ, which isn't calculated. Correlations that make electrons heavier are left out.", "These are the figures of the magnetic order that is given, and can change much with that order.", "The remaining notes are on the crystal's structure and ground state.", "r²SCAN puts the magnetic metals Cr, Fe and Co too low in energy beside many of their compounds, so one that has been made can seem unstable, most of all where that element is among its competing phases.", "r²SCAN can give a metal moments that are too large, or that the real one lacks, and can choose the wrong order."], "caution": "The crystal's structure or ground state is in some doubt; see the notes after the results.", "values": {"plasma_frequency_eV": 5.17, "rms_fermi_velocity_1e5_m_per_s": 4.93, "resistivity_times_mean_free_path_1e-16_ohm_m2": 9.69, "lowest_plasma_frequency_eV": 4.38, "highest_plasma_frequency_eV": 5.52, "resistivity_times_mean_free_path_along_best_axis_1e-16_ohm_m2": 8.4, "resistivity_times_mean_free_path_along_worst_axis_1e-16_ohm_m2": 14.0, "spin_polarisation_of_current_percent": 21}, "structure": {"cell": {"a": 2.882, "c": 7.438}, "sites": [["Nb", "2g", 0, 0, 0.2265], ["Fe", "1c", 0.5, 0.5, 0], ["Pt", "1d", 0.5, 0.5, 0.5]], "relaxed_in": "r²SCAN", "starting_structure": "a calculated one from the Alexandria database"}, "ground_state": {"method": "r²SCAN", "program": "dft", "energy_above_hull_meV_per_atom": 146, "magnetic_order": "ferromagnetic", "kind_of_order_is_decided_in_this_method": false}, "notes_on_the_results": {"notes": ["The plasma frequency is 5.52 eV in the ab plane and 4.38 along c, with a root mean square of 5.17.", "The resistivity times λ is 8.40 × 10⁻¹⁶ Ω m² in the ab plane and 14.0 along c, with a harmonic mean of 9.69.", "The mean plasma frequency is 4.02 eV for the majority spin and 3.25 eV for the minority spin, which add in squares. In these sums the two spins have 0.42 and 0.23 states per eV and atom, with root-mean-square velocities of 4.76 and 5.23 × 10⁵ m/s. With one relaxation time, the current's spin polarisation is 21%, in favour of the majority spin.", "The remaining notes are on the crystal's structure and ground state.", "The magnetic order is undecided, since the lowest states are too close to rank with confidence."]}, "run_times": {"this_property": ["r²SCAN single point with band energies, 3 runs (4 atoms, 3,456 k-points, spin-polarised): from 11 s (bands at 320 k-points) to 24 s (bands at 288 k-points) on 16 vCPUs, summing to 51 s.", "BoltzTraP2, band interpolation and Boltzmann transport, 2 runs (4 atoms): 20 s (10 bands, 126 irreducible k-points) and 24 s (11 bands, 288 irreducible k-points) on 4 vCPUs (Intel Xeon).", "Together these used 17 vCPU-minutes."]}}